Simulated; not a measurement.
{"formula": "Mg2FePtO6", "space_group": "R3", "property": "band gap", "method": {"name": "HSE06, without phonons or spin–orbit coupling", "program": "dft", "known_error": "In our tests HSE06 and r²SCAN disagreed on which magnets are half-metals, as on Co₂MnSi and Co₂FeSi, and we have no test of one spin's gap against measurement."}, "notes": ["HSE06 exaggerates a metal's splitting of the spins, and can make a half-metal of one that really has no such gap, or no moments.", "The calculation keeps the crystal's symmetry, so it could miss a gap that needs orbitals or charges to order, or atoms to pair.", "Spin–orbit coupling, which is left out, can open a gap in a partly filled 4d or 5d shell.", "The remaining notes are on the crystal's structure and ground state.", "r²SCAN+U can choose the wrong magnetic order, or give one to a crystal that really has none."], "caution": "Some of these results are doubtful; see the notes after them.", "values": {"band_gap_eV": 0.0, "gap_of_one_spin_eV": 3.75, "sizes_of_the_largest_moments_within_atomic_spheres_μB": {"Fe": 3.93, "Pt": 0.26}}, "structure": {"cell": {"a": 5.125, "c": 13.794}, "sites": [["Mg", "3a", 0, 0, 0], ["Mg", "3a", 0, 0, 0.2838], ["Fe", "3a", 0, 0, 0.488], ["Pt", "3a", 0, 0, 0.7968], ["O", "9b", 0.0207, 0.6503, 0.0579], ["O", "9b", 0.0319, 0.3575, 0.5527]], "relaxed_in": "r²SCAN+U (U = 2.5 eV on Fe)", "starting_structure": "a calculated one, made by putting other elements into a structure from the Materials Project or the Crystallography Open Database and relaxing it with the learned potential PET-OMat"}, "ground_state": {"method": "r²SCAN+U", "program": "dft", "energy_above_hull_meV_per_atom": 59, "band_gap_eV": 0.0, "band_gap_with_spin_orbit_eV": 0.0, "magnetic_order": "ferromagnetic"}, "notes_on_the_results": {"notes": ["It is a half-metal in HSE06: the minority spin has a gap of 3.75 eV, with the Fermi level about 0.5 eV above the gap's lower edge.", "HSE06's state is the lower of two that were found with the d or f orbitals filled differently, by 134 meV per atom.", "In r²SCAN+U it is a half-metal too.", "The remaining notes are on the crystal's structure and ground state.", "The Fe ions lie on a symmetry axis and, by a rough count from the net moment, may have their d level partly filled. Uniform strains that split it led to no clearly lower state, but no run started from a Jahn–Teller distortion that alternates from ion to ion. So r²SCAN+U could have missed a gap that needs such a distortion, or an order of the orbitals or charges.", "The crystal comes out as a metal with its U, which suits insulators: a U favours moments, and an order of charges or orbitals that would open a gap can be missed."]}, "run_times": {"this_property": ["HSE06 single point with band energies, 2 runs (10 atoms, 196 k-points, bands at 8 k-points, spin-polarised): 4.3 to 4.8 min each on 16 vCPUs (AMD EPYC).", "PBEsol+U single point, 2 runs (10 atoms, 3×3×3 k-mesh, spin-polarised): 6 s each on 4 vCPUs (AMD EPYC).", "PBEsol+U search for the lowest filling of the orbitals (10 atoms, 3×3×3 k-mesh, spin-polarised, light settings): 5 s on 4 vCPUs (AMD EPYC).", "Together these used 2.5 vCPU-hours."]}}